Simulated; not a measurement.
{"formula": "BiTe", "space_group": "P-3m1", "property": "core-level shift in X-ray photoemission", "of": {"line": "Bi 4f", "reference": "bismuth, in space group 166"}, "method": {"name": "r²SCAN without spin–orbit coupling, with a core electron lifted to the Fermi level on one atom in a supercell of 108 atoms, and the valence electrons relaxed (ΔSCF). Our own script subtracts the reference crystal's result", "program": "VASP 6.6.1", "known_error": "In our tests on 43 lines of metals it missed the measured shifts by 0.3 eV on average, and Pd's and Pt's in intermetallics were about 0.6 too high."}, "notes": ["The sites of Bi are numbered as the structure lists them, and a value without a site is the mean over its atoms.", "A positive shift is a higher binding energy than the reference's. The initial-state part is from the level's depth in the ground state, and the screening part is positive where the hole is screened less well than in the reference. Satellites, vibrations and surfaces are left out.", "The level's depth is from the crystal's own cell, and the screening part from two runs of the supercell with the same settings, with the hole and without. There the hole's atom is a species of its own, and the others may have softer PAW files.", "The reference was calculated at its measured structure."], "caution": "Some of these results are doubtful; see the notes after them.", "structure": {"cell": {"a": 4.422, "c": 24.748}, "sites": [["Bi", "2c", 0, 0, 0.1278], ["Bi", "2d", "1/3", "2/3", 0.2911], ["Bi", "2d", "1/3", "2/3", 0.5335], ["Te", "2c", 0, 0, 0.3604], ["Te", "2d", "1/3", "2/3", 0.0593], ["Te", "2d", "1/3", "2/3", 0.7902]], "relaxed_in": "r²SCAN+rVV10", "starting_structure": "a measured one from the Crystallography Open Database"}, "values": {"binding_energy_from_the_fermi_level_eV": 157.61, "binding_energy_shift_eV": 0.61, "initial_state_part_eV": 0.62, "screening_part_eV": -0.01, "binding_energy_from_the_fermi_level_by_site_eV": {"Bi1": 158.05, "Bi2": 157.97, "Bi3": 156.81}, "binding_energy_shift_by_site_eV": {"Bi1": 1.05, "Bi2": 0.97, "Bi3": -0.19}, "initial_state_part_by_site_eV": {"Bi1": 1.03, "Bi2": 1.01, "Bi3": -0.17}, "screening_part_by_site_eV": {"Bi1": 0.02, "Bi2": -0.03, "Bi3": -0.02}, "counted_from": "the Fermi level", "reference_counted_from": "the Fermi level"}, "ground_state": {"method": "r²SCAN+rVV10", "program": "our DFT code", "energy_above_hull_meV_per_atom": 3, "magnetic_order": "none"}, "notes_on_the_results": {"notes": ["In the supercell of the reference, bismuth, the hole raises the Fermi level by 0.3 eV, so these energies may all be too low by up to that much.", "The remaining notes are on the crystal's structure and ground state.", "The ground state's bands, in r²SCAN+rVV10, touch or overlap only slightly, and that functional can close a real gap.", "Spin–orbit coupling takes the ground state's density of states at the Fermi level from 0.02 to 0.07 per eV per atom."]}, "run_times": {"this_property": ["VASP, r²SCAN ground state with its core levels, 2 runs: 60 s (2 atoms, 15×15×15 k-mesh) and 2.4 min (12 atoms, 242 k-points) on 16 vCPUs.", "VASP, r²SCAN ΔSCF core-level binding energy from a ground state and a core-hole run, 4 runs: from 3.5 min (32 atoms, 3×3×3 k-mesh) to 37 min (108 atoms, 9 k-points) on 16 vCPUs, summing to 94 min.", "Together these used 26 vCPU-hours.", "Its runs, timed or not, include those on its reference."]}}